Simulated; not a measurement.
{"material": "amorphous Hf₆₁Zr₃₀Sc₉ oxynitride with 18% N", "family": "amorphous high-κ oxides", "design": {"base": "Hf", "second": "Zr", "second_percent": 30, "third": "Sc", "third_percent": 9, "fourth": null, "fourth_percent": 0, "nitrogen": 18}, "nominal_atomic_percent": {"Hf": 21.84, "N": 11.56, "O": 52.65, "Sc": 3.22, "Zr": 10.74}, "method": "One cell of this glass, which learned potentials quenched from the melt and DFT then relaxed. One cell's values scatter about the glass's. Springs kept the hot anions from pairing. So fast a quench leaves more disorder than a real glass has, and the composition may really crystallise or unmix. VASP then calculated the cells in r²SCAN+rVV10 at one k-point, without spin. A cell counts as relaxed if no force is over 0.15 eV/Å. A learned potential proposes how the ions follow a strain or a field, and directions in which it slides are pinned. That can leave one cell's modulus a fifth too high. The moduli are Voigt's averages, an upper bound. Neighbours are counted within 1.32 times the cation's usual distance to its three nearest anions, and their means are over the cations. The mean bond length averages each kind of bond's median. The formation energy is from the elements' crystals and molecules, whose runs had their own cutoff and k-meshes, with no correction. The electrons' responses are plain r²SCAN's. The spectrum is of independent electrons on a finer mesh, with the empty bands raised by HSE06's shift. Tauc's line is fitted where α is 30,000 to 200,000 per cm, and no gap is given where it ends well below the cells' lowest transitions. The index is at 633 nm, from ε∞ in a finite field, with that spectrum's dispersion.", "check_against_measurements": {"summary": "Against measurements on dense films and bulk glasses of oxides and oxynitrides, this method's mean error, and its root-mean-square error in a change, were: density 1% low and 5% (45 cases); Young's modulus 18% low and 21% (29 cases); index 1% high and 3% (34 cases); dielectric constant κ 3% low and 37% (76 cases); Tauc gap 13% low and 23% (31 cases, and 1 with no value). Over amorphous materials of all sorts, they were 1% high and 2% for 50 bond lengths, and 1% high and 13% for 53 coordination numbers. No formation energy or thermal conductivity was compared.", "properties": {"density": {"bar": "met", "least_change_taken_as_resolved": "12%"}, "Young's modulus": {"bar": "missed, with an error in a change of 21% (23% among films), against a bar of 11% and 64% for predicting no change", "least_change_taken_as_resolved": "26%"}, "refractive index": {"bar": "missed, with an error in a change of 4.1% among films, against a bar of 3.5% and 19% for predicting no change", "least_change_taken_as_resolved": "7%"}, "dielectric constant κ": {"bar": "missed, with an error in a change of 37% (45% among films), against a bar of 15% and 90% for predicting no change", "least_change_taken_as_resolved": "57%"}, "Tauc gap": {"bar": "missed, with an error in a change of 23%, against a bar of 9% and 39% for predicting no change", "least_change_taken_as_resolved": "26%"}, "mean bond length": {"bar": "missed, with an error in a change of 2.7% among films, against a bar of 2% and 22% for predicting no change", "least_change_taken_as_resolved": "4%"}, "mean coordination number": {"bar": "missed, with an error in a change of 13% (15% among films), against a bar of 10% and 69% for predicting no change", "least_change_taken_as_resolved": "17%"}}}, "known_limit": "In the comparison with measurements, five of nine films with much La or Zr had a calculated κ of 1.6 to 1.8 times the measured one, though two of LaLuO₃ had a third too little. So a rise in κ that comes from adding either may not be real.", "atoms_in_the_cell": {"Hf": 22, "N": 11, "O": 52, "Sc": 3, "Zr": 10}, "density_g_per_cm3": 7.919, "youngs_modulus_gpa": 142.516, "mean_coordination": 6.143, "mean_bond_length_angstrom": 2.119, "formation_energy_ev_per_atom": -3.316, "static_dielectric_constant": 21.05, "refractive_index": 2.252, "tauc_gap_ev": 3.76, "bulk_modulus_gpa": 141.097, "shear_modulus_gpa": 53.511, "electronic_dielectric_constant": 4.845, "hse06_gap_between_levels_at_gamma_ev": 3.86, "failures": [], "structure_from_the_learned_potential": {"cubic_cell_side_angstrom": 10.772, "positions_angstrom": {"Hf": [[3.2, 7.543, 2.776], [8.864, 7.161, 0.343], [6.783, 7.583, 3.656], [0.196, 9.484, 6.751], [1.753, 10.463, 3.624], [0.869, 9.275, 0.704], [5.898, 1.503, 9.228], [10.73, 2.17, 2.08], [4.713, 10.672, 3.664], [0.583, 5.309, 1.503], [5.954, 8.115, 9.203], [4.585, 1.496, 6.467], [8.252, 3.084, 0.198], [1.268, 5.85, 5.886], [3.275, 3.197, 0.926], [0.138, 4.129, 9.391], [3.057, 9.328, 8.595], [5.579, 4.915, 5.72], [9.031, 4.436, 4.702], [7.851, 10.717, 2.732], [6.131, 5.631, 1.048], [7.032, 4.999, 8.685]], "N": [[6.558, 1.675, 7.241], [10.247, 3.544, 0.597], [4.545, 3.287, 4.774], [3.997, 1.904, 10.263], [5.462, 6.777, 4.966], [9.415, 0.175, 6.958], [10.508, 6.012, 10.253], [1.275, 5.347, 8.003], [3.06, 2.756, 7.344], [4.112, 0.354, 8.141], [1.676, 3.475, 2.196]], "O": [[3.178, 0.886, 4.747], [0.926, 1.583, 3.921], [9.508, 2.802, 3.518], [2.432, 6.698, 4.379], [4.432, 9.054, 10.191], [7.673, 6.644, 1.988], [9.305, 2.894, 6.065], [3.468, 9.784, 2.125], [0.002, 7.708, 5.45], [7.613, 8.586, 5.717], [6.218, 9.438, 3.027], [8.79, 1.173, 1.378], [8.125, 1.434, 9.614], [0.748, 0.239, 1.816], [1.264, 8.653, 2.724], [10.01, 5.457, 6.204], [8.87, 3.883, 8.878], [7.008, 9.83, 8.483], [6.254, 1.178, 3.037], [7.873, 5.416, 10.609], [8.268, 0.395, 4.553], [5.509, 6.188, 9.963], [3.428, 9.095, 4.426], [4.567, 8.202, 7.705], [3.876, 1.637, 2.248], [0.232, 2.203, 8.609], [8.792, 8.941, 2.914], [0.284, 10.18, 4.884], [10.438, 5.486, 3.323], [7.151, 3.802, 1.691], [9.866, 9.21, 10.599], [6.419, 3.366, 9.879], [1.349, 4.048, 5.156], [2.311, 6.288, 1.525], [7.015, 4.196, 4.31], [9.923, 8.071, 7.858], [10.487, 7.325, 1.536], [7.492, 6.987, 8.347], [4.687, 4.308, 1.744], [1.839, 8.186, 10.013], [7.51, 5.149, 6.619], [8.452, 6.572, 4.458], [5.135, 7.016, 2.238], [1.927, 8.097, 7.216], [2.171, 3.79, 10.01], [3.392, 5.653, 6.454], [5.527, 10.662, 5.481], [5.287, 4.601, 7.748], [1.492, 10.559, 7.838], [2.22, 10.604, 10.388], [7.325, 8.452, 10.742], [6.19, 0.276, 0.12]], "Sc": [[9.954, 1.296, 5.032], [8.091, 10.242, 10.193], [3.827, 7.61, 5.873]], "Zr": [[8.605, 6.996, 6.56], [2.525, 2.92, 4.135], [2.352, 1.524, 8.821], [9.08, 2.001, 7.841], [4.145, 0.047, 0.466], [3.261, 4.527, 8.159], [7.348, 10.464, 6.495], [0.662, 7.102, 8.827], [5.795, 3.09, 3.105], [10.125, 7.587, 3.556]]}}, "structure_relaxed_by_dft": {"cubic_cell_side_angstrom": 10.772, "positions_angstrom": {"Hf": [[3.206, 7.542, 2.794], [8.856, 7.17, 0.342], [6.787, 7.581, 3.638], [0.193, 9.476, 6.763], [1.763, 10.453, 3.635], [0.867, 9.251, 0.717], [5.896, 1.495, 9.234], [10.716, 2.144, 2.075], [4.717, 10.685, 3.673], [0.579, 5.309, 1.505], [5.947, 8.103, 9.188], [4.601, 1.521, 6.455], [8.257, 3.095, 0.2], [1.261, 5.844, 5.888], [3.282, 3.192, 0.925], [0.151, 4.108, 9.374], [3.053, 9.327, 8.591], [5.569, 4.923, 5.721], [9.022, 4.439, 4.708], [7.829, 10.713, 2.717], [6.136, 5.634, 1.035], [7.044, 4.989, 8.676]], "N": [[6.59, 1.69, 7.243], [10.264, 3.545, 0.585], [4.547, 3.274, 4.78], [4.004, 1.88, 10.275], [5.462, 6.783, 4.964], [9.413, 0.176, 6.969], [10.506, 6.007, 10.268], [1.281, 5.359, 8.013], [3.079, 2.769, 7.359], [4.108, 0.369, 8.125], [1.667, 3.475, 2.187]], "O": [[3.179, 0.893, 4.753], [0.93, 1.574, 3.905], [9.52, 2.816, 3.527], [2.422, 6.7, 4.39], [4.434, 9.063, 10.173], [7.685, 6.647, 1.976], [9.299, 2.896, 6.062], [3.473, 9.792, 2.15], [10.754, 7.704, 5.462], [7.616, 8.583, 5.691], [6.206, 9.438, 3.044], [8.801, 1.19, 1.399], [8.113, 1.434, 9.628], [0.748, 0.22, 1.817], [1.285, 8.642, 2.733], [10.011, 5.456, 6.206], [8.875, 3.884, 8.886], [6.996, 9.827, 8.459], [6.252, 1.182, 3.047], [7.873, 5.419, 10.599], [8.278, 0.396, 4.538], [5.502, 6.189, 9.957], [3.42, 9.1, 4.438], [4.565, 8.216, 7.696], [3.884, 1.667, 2.26], [0.22, 2.203, 8.593], [8.771, 8.934, 2.915], [0.296, 10.182, 4.905], [10.448, 5.497, 3.336], [7.166, 3.816, 1.698], [9.861, 9.196, 10.602], [6.417, 3.372, 9.889], [1.336, 4.035, 5.166], [2.319, 6.284, 1.539], [7.001, 4.203, 4.311], [9.903, 8.072, 7.863], [10.493, 7.337, 1.537], [7.489, 6.981, 8.343], [4.69, 4.313, 1.73], [1.845, 8.184, 10.021], [7.519, 5.142, 6.608], [8.446, 6.559, 4.449], [5.151, 7.01, 2.246], [1.915, 8.103, 7.223], [2.177, 3.775, 9.998], [3.399, 5.657, 6.456], [5.528, 10.676, 5.492], [5.301, 4.603, 7.744], [1.485, 10.557, 7.849], [2.224, 10.595, 10.391], [7.31, 8.454, 10.727], [6.201, 0.261, 0.128]], "Sc": [[9.963, 1.303, 5.035], [8.096, 10.222, 10.135], [3.825, 7.618, 5.874]], "Zr": [[8.601, 6.991, 6.547], [2.511, 2.922, 4.123], [2.349, 1.518, 8.817], [9.037, 2.008, 7.83], [4.146, 0.024, 0.478], [3.275, 4.538, 8.176], [7.357, 10.455, 6.459], [0.645, 7.101, 8.843], [5.797, 3.101, 3.093], [10.122, 7.585, 3.555]]}}, "run_times": ["melt and quench on the learned potential PET-MAD-S 1.6 (with VASP's single points, to correct its pressure), 6 runs (95 to 100 atoms): 3,369 to 8,551 s each on 4 vCPUs (AMD EPYC, Intel Xeon).", "r²SCAN+rVV10 relaxation in VASP, 6 runs (95 to 100 atoms): 381 to 1,180 s each on 16 vCPUs (AMD EPYC).", "r²SCAN response to a field in VASP, 4 runs (98 to 100 atoms): 956 to 2,885 s each on 16 vCPUs (AMD EPYC, Intel Xeon).", "r²SCAN+rVV10 force constants in VASP, 4 runs (98 to 100 atoms): 697 to 1,283 s each on 16 vCPUs (AMD EPYC).", "r²SCAN+rVV10 elastic constants in VASP, 6 runs (95 to 100 atoms): 963 to 1,458 s each on 16 vCPUs (AMD EPYC, Intel Xeon).", "HSE06 levels in VASP, 4 runs (98 to 100 atoms): 152 to 361 s each on 16 vCPUs (AMD EPYC, Intel Xeon).", "r²SCAN optical spectrum in VASP, 4 runs (98 to 100 atoms): 570 to 1,070 s each on 16 vCPUs (AMD EPYC, Intel Xeon)."]}